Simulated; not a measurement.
{"formula": "C14H12N6O6Zn", "space_group": "P2_1/c", "property": "spin–orbit splittings at the band edges", "method": {"name": "r²SCAN with spin–orbit coupling", "program": "dft", "known_error": "In our tests on 11 semiconductors with no atom heavier than tellurium, r²SCAN's split-off energies were typically 5% under the measured ones (in Carrier and Wei, arXiv:cond-mat/0403409), while its gaps are usually too narrow, and its spin splittings have had only one test against measurement (Sakano et al., arXiv:1205.3005)."}, "notes": ["The bands, and so the gap, were made self-consistent with spin–orbit coupling, with no atom moved.", "The crystal has an inversion, which with time reversal keeps every level twofold, so no band's spins are split.", "Coordinates of k are in the reciprocal axes of the conventional cell.", "The remaining notes are on the crystal's structure and ground state.", "In a crystal of molecules, the gap in r²SCAN+rVV10 was typically 35 to 45% narrower than by G₀W₀ in our tests."], "structure": {"cell": {"a": 12.736, "b": 5.283, "c": 10.57, "beta": 99.91}, "sites": [["Zn", "2a", 0, 0, 0], ["C", "4e", 0.1856, 0.2447, 0.9446], ["C", "4e", 0.1915, 0.7046, 0.157], ["C", "4e", 0.2259, 0.0465, 0.036], ["C", "4e", 0.3001, 0.6635, 0.2004], ["C", "4e", 0.3354, 0.0223, 0.0777], ["C", "4e", 0.3731, 0.6753, 0.6608], ["C", "4e", 0.4061, 0.2102, 0.0369], ["O", "4e", -0.0066, 0.2404, 0.654], ["O", "4e", 0.0828, 0.2352, 0.4062], ["O", "4e", 0.4972, 0.7251, 0.4183], ["N", "4e", 0.155, 0.6093, 0.5769], ["N", "4e", 0.251, 0.1001, 0.4007], ["N", "4e", 0.3574, 0.1252, 0.447], ["H", "4e", 0.0313, 0.2385, 0.7431], ["H", "4e", 0.0398, 0.574, 0.8663], ["H", "4e", 0.1322, 0.5837, 0.1881], ["H", "4e", 0.3257, 0.509, 0.2658], ["H", "4e", 0.4041, -0.0205, 0.4233], ["H", "4e", 0.4578, 0.6974, 0.6938]], "relaxed_in": "r²SCAN+rVV10", "starting_structure": "a measured one from the Crystallography Open Database"}, "values": {"r²SCAN_gap_without_the_coupling_eV": 2.38, "r²SCAN_gap_with_the_coupling_eV": 2.38, "valence_top_at": "zone-boundary point k = (0, 0.5, 0.5)", "conduction_bottom_at": "zone-boundary point k = (0.5, 0.5, −0.5)", "valence_spin_splitting_meV": 0, "valence_spin_splitting_coefficient_α_eV_Å": 0, "conduction_spin_splitting_meV": 0, "conduction_spin_splitting_coefficient_α_eV_Å": 0}, "ground_state": {"method": "r²SCAN+rVV10", "program": "dft", "energy_above_hull_meV_per_atom": 199, "magnetic_order": "none"}, "notes_on_the_results": {"notes": ["Without the coupling, neither edge is a threefold level that lies clear of the other bands, so no split-off energy is given."]}, "run_times": {"this_property": ["r²SCAN single point, 2 runs (78 atoms): 11 s (16 k-points) and 32 s (60 k-points) on 16 vCPUs (Intel Xeon).", "r²SCAN single point with band energies, 3 runs (78 atoms, 16 k-points): from 10 s (bands at 19 k-points) to 30 s (bands at 48 k-points) on 16 vCPUs, summing to 53 s.", "r²SCAN+SOC single point with band energies (78 atoms, 16 k-points, with a search for the band edges over many further k-points): 34 s on 16 vCPUs (Intel Xeon).", "Together these used 35 vCPU-minutes."]}}